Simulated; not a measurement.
{"formula": "Fe3Co4Ge", "space_group": "P4/mmm", "property": "surface energy and work function", "of": {"face": "(0 0 1)", "terminations": ["FeGe, with 2 Co at 1.45 Å beneath it as cut", "2 Co, with 2 Fe at 1.40 Å beneath it as cut"]}, "method": {"name": "r²SCAN on a slab", "program": "dft", "known_error": "In our r²SCAN tests on four faces of Fe and Ni, work functions were 0.25 to 1.0 eV too low, and Fe's mean surface energy matched measurement; other magnets' are untested."}, "notes": ["The slab was started in the crystal's magnetic order, and no other was tried at the face.", "The surface stress is rough: in our test on one face of a metal, it went from 0.8 to 1.9 N/m with the mesh and the thickness.", "The moments are sizes, for each element's outermost atoms, however deep those lie. Each is within a sphere whose radius is about 0.4 of its atom's shortest bond, so a change in that bond at the face changes the value by that alone.", "The slab's two sides differ, so its energy and stress are their means, and any pair of numbers is in the order of the terminations.", "The slab is bare and stoichiometric. A learned potential (PET-OMat) chose its cut and starting positions, from which r²SCAN relaxed it, with its middle held. A reconstruction may have been missed, and no other thickness was tried.", "The remaining notes are on the crystal's structure and ground state.", "r²SCAN puts the magnetic metals Cr, Fe and Co too low in energy beside many of their compounds, so one that has been made can seem unstable, most of all where that element is among its competing phases.", "r²SCAN can give a metal moments that are too large, or that the real one lacks, and can choose the wrong order."], "values": {"mean_surface_energy_J_per_m2": 2.38, "work_function_eV": [4.12, 4.05], "mean_tensile_surface_stress_averaged_over_directions_N_per_m": 3.2, "outer_atoms_move_out_from_slab_middle_A": [{"Fe": -0.08, "Ge": 0.05}, {"Co": -0.06}], "moment_within_spheres_of_topmost_atoms_μB": [{"Fe": 3.21, "Co": 1.85}, {"Fe": 2.95, "Co": 1.97}], "their_moment_within_spheres_in_the_crystal_μB": [{"Fe": 3.1, "Co": 1.78}, {"Fe": 3.13, "Co": 1.78}]}, "structure": {"cell": {"a": 4.029, "c": 5.691}, "sites": [["Fe", "1a", 0, 0, 0], ["Fe", "1b", 0, 0, 0.5], ["Fe", "1c", 0.5, 0.5, 0], ["Co", "4i", 0, 0.5, 0.2458], ["Ge", "1d", 0.5, 0.5, 0.5]], "relaxed_in": "r²SCAN", "starting_structure": "a calculated one from the Alexandria database", "slab": {"atoms": 16, "thickness_A": 11.4, "surface_cell": {"a": 4.03, "b": 4.03, "gamma": 90.0}}}, "ground_state": {"method": "r²SCAN", "program": "dft", "energy_above_hull_meV_per_atom": 6, "magnetic_order": "ferromagnetic"}, "notes_on_the_results": {"notes": ["The cut breaks 24.6 Co–Ge (2.48 Å), 24.6 Fe–Co (2.48 Å), 12.3 Co–Co (2.89 Å), 6.2 Fe–Fe (2.85 Å) and 6.2 Fe–Ge (2.85 Å) bonds per nm², for the two new faces together.", "Another cut of this face gives 2.48 J/m²."]}, "run_times": {"this_property": ["The learned potential PET-OMat, first guess at the structure, which DFT may not use (8 atoms): 8 s on 4 vCPUs (AMD EPYC).", "The learned potential PET-OMat, screening and relaxations of candidate slabs, 4 runs (at most 96 atoms): from 26 s (1 face) to 1.7 min (13 faces) on 16 vCPUs, summing to 3.5 min.", "r²SCAN relaxation in a fixed cell, 2 runs (spin-polarised, cell with vacuum, 5 steps): 77 s (16 atoms, 81 k-points) and 2.4 min (24 atoms, 63 k-points) on 4 vCPUs.", "r²SCAN single point, 4 runs (spin-polarised): from 98 s (16 atoms, 196 k-points, cell with vacuum) to 3.8 min (24 atoms, 140 k-points, cell with vacuum) on 4 vCPUs, summing to 10 min.", "r²SCAN relaxation in a fixed cell, 4 runs (spin-polarised, cell with vacuum): from 39 s (32 atoms, 49 k-points, 4 steps) to 11 min (64 atoms, 30 k-points, 6 steps) on 16 vCPUs, summing to 29 min.", "r²SCAN single point, 7 runs (spin-polarised): from 53 s (8 atoms, 2,240 k-points) to 8.4 min (64 atoms, 56 k-points, cell with vacuum) on 16 vCPUs, summing to 18 min.", "Together these used 14 vCPU-hours.", "These runs were for 6 cuts of its faces together."]}}